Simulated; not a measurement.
{"formula": "CsKCd2Sb2", "space_group": "P-3m1", "property": "refractive index and optical absorption", "method": {"name": "r²SCAN+rVV10 by independent particles, moved to HSE06's gap, without excitons, local fields, phonons or spin–orbit coupling", "program": "dft", "known_error": "In our tests on 54 crystals with direct gaps over 1.2 eV, it missed the refractive index measured below the gap by 3% on average, while Abbe numbers were about a quarter too high, and absorption near the edge was often only half the measured."}, "notes": ["If p, d or f levels of Sb form a band edge, spin–orbit coupling mixes them, which can shrink the spread between polarisations.", "The remaining notes are on the crystal's structure and ground state.", "Without spin–orbit coupling, a narrow gap in r²SCAN+rVV10 of a compound of Sb, Te, Hg or Tl can be too wide as well as too narrow.", "With spin–orbit coupling a gap in r²SCAN+rVV10 is usually too narrow, so it needn't be nearer the real one than the gap without."], "caution": "Some of these results are doubtful; see the notes after them.", "structure": {"cell": {"a": 4.832, "c": 10.822}, "sites": [["Cs", "1a", 0, 0, 0], ["K", "1b", 0, 0, 0.5], ["Cd", "2d", "1/3", "2/3", 0.2767], ["Sb", "2d", "1/3", "2/3", 0.7319]], "relaxed_in": "r²SCAN+rVV10", "starting_structure": "a calculated one from the Alexandria database"}, "values": {"refractive_index_at_long_wavelengths": 3.22, "electronic_permittivity": 10.4, "refractive_index_at_589_nm": 3.51, "refractive_index_at_589_nm_by_polarisation": {"across c": 3.81, "along c": 2.86}, "birefringence_at_long_wavelengths": 1.218, "birefringence_at_589_nm": 0.954, "abbe_number": null, "onset_of_direct_absorption_at_1_per_μm_eV": 0.81, "onset_above_band_gap_eV": 0.01, "onset_of_direct_absorption_at_10_per_μm_eV": 1.15, "direct_absorption_at_589_nm_per_μm": 11, "efficiency_of_an_ideal_solar_cell_0.5_μm_thick_by_direct_absorption_percent": 25.5}, "ground_state": {"method": "r²SCAN+rVV10", "program": "dft", "energy_above_hull_meV_per_atom": 21, "magnetic_order": "none"}, "notes_on_the_results": {"notes": ["Every transition is moved up by 0.27 eV, which makes the least direct gap 0.80 eV, as in HSE06. That is also its band gap.", "The transition across r²SCAN+rVV10's least direct gap, at Γ, is allowed: its Kane energy 2|p|²/m is 10.79 eV, as a mean over polarisations (16 across c and 0.00 along c). That is summed over the 2 transitions within about 0.03 eV of the lowest.", "Some polarisation reaches 1 per μm at 0.81 eV, and at 2.11 eV all of them do, a spread of 1.31 eV. By axis, it is first reached at 0.81 eV across c and 2.11 eV along c.", "Up to 8 eV, the mean ε₂, smoothed by 0.1 eV, has peaks of 6.1 at 1.2 eV, 15 at 3.1 eV and 5.7 at 5.9 eV.", "Light of 589 nm lies above the direct gap, so the index there is the real part of a complex one, which we haven't tested and which can change fast with the wavelength. The mean index rises by 0.3738 from 656 to 486 nm, for an Abbe number of 6.8, which doesn't count, since the crystal absorbs at or near those wavelengths.", "Sunlight (AM1.5G) offers 54.5 mA/cm² above the band gap of 0.80 eV, of which a film 500 nm thick on a mirror, with no reflection at its front, absorbs 53.6. With only the radiative loss of a perfect absorber with that gap, a film's efficiency would be 25.5%.", "Spin–orbit coupling, which is left out, narrows the least direct gap by 0.23 eV, and may move the onsets by as much.", "The onsets share the error of HSE06's gap. In our tests on 27 semiconductors to which it gave under 1 eV, HSE06 missed the measured gap by 0.2 eV on average."]}, "run_times": {"this_property": ["HSE06 single point with band energies (6 atoms, 72 k-points, bands at 2 k-points): 27 s on 16 vCPUs (Intel Xeon).", "r²SCAN+rVV10 single point with independent-particle optics (6 atoms, 243 k-points, 82 bands, k·p interpolation between the k-points): 52 s on 4 vCPUs (Intel Xeon).", "r²SCAN+rVV10 single point with independent-particle optics (6 atoms, 243 k-points, 1 k-point for the optics, 11 empty bands): 22 s on 4 vCPUs (Intel Xeon).", "Together these used 12 vCPU-minutes."]}}